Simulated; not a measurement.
{"formula": "BaScBSe4", "space_group": "P2_1/m", "property": "Bader charges", "method": {"name": "r²SCAN, with Bader's analysis of the density", "program": "our DFT code", "known_error": "In our tests on over 100 crystals, our DFT code's and VASP's mean charges of an element differed by 0.01 e in the median, and by about 0.3 e at most, in perchlorates, where our DFT code's match a calculation with all the electrons."}, "notes": ["Sites are numbered by element in the order of the structure's list, and are given only where an element's atoms differ by 0.05 e or more.", "A Bader charge is not an oxidation state: in a salt it's usually smaller, and in an alloy it also counts how the atoms share the space.", "Our own script averages the atoms' charges, and gives any maximum of the density on a bond between two like atoms of a non-metal or metalloid to those atoms.", "The remaining notes are on the crystal's structure and ground state.", "The gap in r²SCAN is typically 20 to 30% too narrow, by our tests."], "structure": {"cell": {"a": 6.288, "b": 6.702, "c": 8.496, "beta": 108.19}, "sites": [["Ba", "2e", 0.2374, 0.25, 0.4339], ["Sc", "2e", 0.2676, 0.25, 0.9458], ["B", "2e", 0.7139, 0.25, 0.8271], ["Se", "2e", 0.9008, 0.25, 0.6615], ["Se", "2e", 0.9251, 0.25, 0.0651], ["Se", "4f", 0.4979, 0.506, 0.2108]], "relaxed_in": "r²SCAN", "starting_structure": "a calculated one from the Alexandria database"}, "values": {"mean_charges_e": {"Ba": 1.48, "Sc": 1.81, "B": 0.85, "Se": -1.04}, "charges_of_unlike_sites_e": {"Se1": -1.1, "Se2": -1.01, "Se3": -1.02}, "mean_basin_volumes_Å3": {"Ba": 27.3, "Sc": 11.5, "B": 6.4, "Se": 31.2}}, "ground_state": {"method": "r²SCAN", "program": "our DFT code", "energy_above_hull_meV_per_atom": 85, "magnetic_order": "none"}, "run_times": {"this_property": ["Our DFT code, r²SCAN single point with Bader charges (14 atoms, 120 k-points): 12 s on 16 vCPUs (AMD EPYC)."]}}